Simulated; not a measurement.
{"formula": "Sc4IrAl", "space_group": "F-43m", "property": "electric field gradients and quadrupole couplings", "method": {"name": "r²SCAN", "program": "dft", "known_error": "These runs use the DFT code's usual PAW data, as the ground state did."}, "notes": ["The gradients are for atoms at rest. Vzz is the tensor's principal value of largest size. A coupling is the size of eQVzz/h, for the isotope's tabulated quadrupole moment Q (Stone, IAEA, INDC(NDS)-0833, 2021). A site's number counts its element's sites in the structure's order.", "Spin–orbit coupling is left out, which can move the gradients at and beside Ir. In our tests it moved some heavy elements' by next to nothing, and Bi's in Bi₂Se₃ by over half.", "The gradients are those of the magnetic state, whose order, uneven filling of the orbitals or slight distortion can give a site a gradient or an asymmetry that the structure's symmetry forbids. Where it makes a site's atoms differ, the largest is given. An NQR line leaves out the hyperfine field of that order, which would split it."], "caution": "Some of these results are doubtful; see the notes after them.", "values": {"sites": {"Sc1": {"Vzz_1e21_V_per_m2": 0.37, "asymmetry": 0.0, "isotope": "45Sc", "quadrupole_coupling_size_MHz": 1.97, "highest_NQR_line_MHz": 0.423}, "Sc2": {"Vzz_1e21_V_per_m2": 0.85, "asymmetry": 0.38, "isotope": "45Sc", "quadrupole_coupling_size_MHz": 4.53, "highest_NQR_line_MHz": 0.957}, "Sc3": {"Vzz_1e21_V_per_m2": -4.93, "asymmetry": 0.2, "isotope": "45Sc", "quadrupole_coupling_size_MHz": 26.2, "highest_NQR_line_MHz": 5.59}, "Ir": {"Vzz_1e21_V_per_m2": 30.0, "asymmetry": 0.0, "Vzz_axis": "along ⟨111⟩", "isotope": "191Ir", "quadrupole_coupling_size_MHz": 592, "highest_NQR_line_MHz": 296}, "Al": {"Vzz_1e21_V_per_m2": 1.39, "asymmetry": 0.0, "isotope": "27Al", "quadrupole_coupling_size_MHz": 4.94, "highest_NQR_line_MHz": 1.48}}}, "structure": {"cell": {"a": 12.629}, "sites": [["Sc", "16e", 0.1035, 0.1035, 0.1035], ["Sc", "24f", 0.3098, 0, 0], ["Sc", "24g", 0.5538, 0.25, 0.25], ["Ir", "16e", 0.8911, 0.8911, 0.8911], ["Al", "16e", 0.3302, 0.3302, 0.3302]], "relaxed_in": "r²SCAN", "starting_structure": "a calculated one from the Alexandria database"}, "ground_state": {"method": "r²SCAN", "program": "dft", "energy_above_hull_meV_per_atom": 18, "magnetic_order": "ferromagnetic", "kind_of_order_is_decided_in_this_method": false}, "notes_on_the_results": {"notes": ["Among the atoms of Ir, Vzz lies along 4 different directions.", "By Löwdin's projections in the DFT code, Ir's d orbitals hold 8.20 electrons, and dxy + dx²−y² − (dxz + dyz)/2 − dz² is −0.04, with z along the axis of Vzz. These counts move charge from anions to cations, so they compare only between sites with like neighbours, and to about 0.03 electron. A positive imbalance makes Vzz more positive, but uneven p orbitals, which aren't counted, often outweigh it.", "The gradient at Ir is less sure than the known error says.", "At Sc1, Sc2, Sc3 and Al, a coarser mesh of k-points may change the gradient by up to a quarter, or by 0.04 × 10²¹ V/m² where it is small.", "The remaining notes are on the crystal's structure and ground state.", "The magnetic order is undecided, since the lowest states are too close to rank with confidence. DFT often gives a metal weak moments that the real one lacks, so this one's may not be real.", "We don't give the band gap with spin–orbit coupling, which is in doubt."]}, "run_times": {"this_property": ["r²SCAN single point with electric field gradients (24 atoms, 7×7×7 k-mesh, spin-polarised): 10 min on 4 vCPUs (Intel Xeon).", "r²SCAN single point with electric field gradients on a coarser k-mesh as a check (24 atoms, 6×6×6 k-mesh, spin-polarised): 7.4 min on 4 vCPUs (Intel Xeon).", "r²SCAN single point (24 atoms, 6×6×6 k-mesh, spin-polarised): 1.8 min on 16 vCPUs (Intel Xeon).", "Together these used 98 vCPU-minutes."]}}